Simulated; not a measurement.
{"formula": "CdAlBiTe", "space_group": "R3m", "property": "infrared spectrum", "method": {"name": "r²SCAN+rVV10, from the harmonic vibrations at Γ and the Born charges, with the response to a field in r²SCAN", "program": "dft", "known_error": "In our tests of r²SCAN on 200 measured infrared and Raman lines of 41 crystals, half of the frequencies were within 1.6% and nine in ten within 7%, soft ones worst, but no intensity was compared with a measurement."}, "notes": ["By symmetry, the optical modes are 3A1 + 3E, seen in both Raman and infrared spectra.", "The lines are at their harmonic, transverse frequencies. Stability away from Γ wasn't calculated. Intensities are areas, averaged over directions and for a mole of the formula as it's written. A relative one has the largest as 100. Brackets give the direction of the field that is absorbed. Only the main shares of the kinetic energy are given. A line with no motion named may still stretch bonds.", "The remaining notes are on the crystal's structure and ground state.", "Without spin–orbit coupling, the gap in r²SCAN+rVV10 of a compound of Pb, Bi or Po can be far wider than the real one, as it is in PbTe and Bi₂Te₃.", "With spin–orbit coupling a gap in r²SCAN+rVV10 is usually too narrow, so it needn't be nearer the real one than the gap without."], "caution": "Some of these results are doubtful; see the notes after them.", "values": {"infrared_active_lines": 6, "strongest_line_cm-1": 282, "its_intensity_km_per_mol": 355, "total_intensity_km_per_mol": 771, "highest_polar_longitudinal_frequency_cm-1": 312, "lines": [{"frequency_cm-1": 30, "symmetry": "E (⊥ c)", "relative_intensity": 0, "raman_active": true, "kinetic_energy": "Bi 45%, Cd 28%, Te 22%"}, {"frequency_cm-1": 116, "symmetry": "A1 (∥ c)", "relative_intensity": 10, "raman_active": true, "kinetic_energy": "Te 65%, Bi 25%"}, {"frequency_cm-1": 138, "symmetry": "E (⊥ c)", "relative_intensity": 36, "raman_active": true, "kinetic_energy": "Te 51%, Cd 48%"}, {"frequency_cm-1": 142, "symmetry": "A1 (∥ c)", "relative_intensity": 16, "raman_active": true, "kinetic_energy": "Cd 70%, Bi 30%"}, {"frequency_cm-1": 282, "symmetry": "E (⊥ c)", "relative_intensity": 100, "raman_active": true, "kinetic_energy": "Al 89%", "motion": "stretches Al–Bi"}, {"frequency_cm-1": 301, "symmetry": "A1 (∥ c)", "relative_intensity": 55, "raman_active": true, "kinetic_energy": "Al 91%", "motion": "stretches Al–Te"}]}, "structure": {"cell": {"a": 4.522, "c": 22.387}, "sites": [["Cd", "3a", 0, 0, 0], ["Al", "3a", 0, 0, 0.4989], ["Bi", "3a", 0, 0, 0.1271], ["Te", "3a", 0, 0, 0.6175]], "relaxed_in": "r²SCAN+rVV10", "starting_structure": "a calculated one, made by putting other elements into a structure from the Materials Project or the Crystallography Open Database and relaxing it with the learned potential PET-OMat"}, "ground_state": {"method": "r²SCAN+rVV10", "program": "dft", "energy_above_hull_meV_per_atom": 13, "magnetic_order": "none"}, "notes_on_the_results": {"notes": ["The Born charges, as means over directions and each element's atoms, are 2.17 for Cd, 2.04 for Al, −1.69 for Bi and −2.53 for Te.", "Spin–orbit coupling closes the gap in r²SCAN+rVV10, so these values, which leave it out, may be far off."]}, "run_times": {"this_property": ["r²SCAN+rVV10 finite-difference Γ-point phonons with their ground state (4 atoms, 256 k-points): 50 s on 16 vCPUs (AMD EPYC).", "r²SCAN DFPT permittivity and Born charges with their ground state (4 atoms, 256 k-points, 2,592-point k-mesh for the field's response in a reduced basis): 5.3 min on 16 vCPUs (AMD EPYC).", "Together these used 98 vCPU-minutes."]}}